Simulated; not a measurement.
{"formula": "C8H8EuNO9", "space_group": "P-1", "property": "band gap", "method": {"name": "HSE06, without phonons or spin–orbit coupling", "program": "dft", "known_error": "We have no test on trivalent europium, whose empty 4f level may set the gap, and in our tests on three chalcogenides of divalent europium, whose gaps start from 4f levels, HSE06 was 1 to 1.5 eV narrower than the measured gap."}, "notes": ["HSE06 with spin–orbit coupling isn't set up here for magnets.", "Spin–orbit coupling, which is left out, splits a partly filled f shell, and may change this gap markedly.", "Coordinates of k are in the reciprocal axes of the conventional cell.", "The remaining notes are on the crystal's structure and ground state.", "r²SCAN puts Eu's filled 4f levels too high, which narrows the gap of a compound of divalent Eu or closes it, and its volume can be 5% too small. It also binds trivalent Eu too weakly, by about 0.6 eV for each Eu atom beyond its usual error, in our test against measurement.", "r²SCAN+rVV10 can choose the wrong magnetic order, or give one to a crystal that really has none."], "caution": "The crystal's structure or ground state is in some doubt; see the notes after the results.", "values": {"band_gap_eV": 2.71, "gap_type": "direct", "valence_top_at": "Γ", "conduction_bottom_at": "Γ", "least_direct_gap_eV": 2.71, "band_gap_with_spin_orbit_eV": null}, "structure": {"cell": {"a": 6.883, "b": 8.057, "c": 10.181, "alpha": 77.93, "beta": 73.65, "gamma": 92.36}, "sites": [["N", "2i", 0.1096, 0.2322, 0.0442], ["H", "2i", 0.015, 0.4275, 0.9156], ["H", "2i", 0.2087, 0.0327, 0.1624], ["H", "2i", 0.2424, 0.6878, 0.4368], ["H", "2i", 0.2994, 0.6876, 0.7095], ["H", "2i", 0.3241, 0.0484, 0.7198], ["H", "2i", 0.3521, 0.902, 0.9557], ["H", "2i", 0.4136, 0.6447, 0.5668], ["H", "2i", 0.4269, 0.6947, 0.3053], ["Eu", "2i", 0.2293, 0.3599, 0.3179], ["C", "2i", 0.0899, 0.312, 0.9187], ["C", "2i", 0.0961, 0.9577, 0.4704], ["C", "2i", 0.1393, 0.337, 0.6633], ["C", "2i", 0.1651, 0.2468, 0.8011], ["C", "2i", 0.2006, 0.086, 0.0576], ["C", "2i", 0.2629, 0.0988, 0.8121], ["C", "2i", 0.279, 0.0184, 0.9426], ["C", "2i", 0.4657, 0.5902, 0.0015], ["O", "2i", 0.0406, 0.298, 0.1543], ["O", "2i", 0.0352, 0.4611, 0.6607], ["O", "2i", 0.0965, 0.8045, 0.5312], ["O", "2i", 0.2259, 0.2789, 0.5591], ["O", "2i", 0.234, 0.0446, 0.3682], ["O", "2i", 0.3612, 0.6122, 0.1179], ["O", "2i", 0.347, 0.6191, 0.3925], ["O", "2i", 0.4243, 0.6498, 0.6591], ["O", "2i", 0.4782, 0.3004, 0.1128]], "relaxed_in": "r²SCAN+rVV10", "starting_structure": "a measured one from the Crystallography Open Database"}, "ground_state": {"method": "r²SCAN+rVV10", "program": "dft", "energy_above_hull_meV_per_atom": 198, "band_gap_eV": 0.43, "magnetic_order": "ferromagnetic", "kind_of_order_is_decided_in_this_method": false}, "notes_on_the_results": {"notes": ["Both edges belong to the majority spin.", "The conduction bands are as low at the zone-boundary point k = (0.5, 0, 0.5), to within 0.01 eV.", "The remaining notes are on the crystal's structure and ground state.", "The crystal's relaxation moved far from the starting structure.", "Its Eu has a moment of about 6 μB, which marks it as trivalent, or nearly so. The real trivalent ion has no moment in its ground state, since its orbital moment, which is left out here, cancels its spin. r²SCAN+rVV10 also puts its one empty majority-spin 4f level at or just above the Fermi level, which closes any real gap or makes it far too narrow.", "The magnetic order is undecided, since the lowest states are too close to rank with confidence.", "The gap depends on the order: in r²SCAN+rVV10 and on the same k-points, another state, with opposed spins and no net moment, has a gap that is 0.07 eV wider."]}, "run_times": {"this_property": ["HSE06 single point with band energies (54 atoms, 18 k-points, bands at 6 k-points, spin-polarised): 88 s on 32 vCPUs (AMD EPYC)."]}}